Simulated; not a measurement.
{"formula": "BeS", "space_group": "P6_3mc", "property": "refractive index and optical absorption", "method": {"name": "r²SCAN by independent particles, moved to HSE06's gap, without excitons, local fields, phonons or spin–orbit coupling", "program": "dft", "known_error": "In our tests on 54 crystals with direct gaps over 1.2 eV, it missed the refractive index measured below the gap by 3% on average, while Abbe numbers were about a quarter too high, and absorption near the edge was often only half the measured."}, "notes": ["The remaining notes are on the crystal's structure and ground state.", "The gap in r²SCAN is typically 20 to 30% too narrow, by our tests."], "values": {"refractive_index_at_long_wavelengths": 2.22, "electronic_permittivity": 4.93, "refractive_index_at_589_nm": 2.27, "refractive_index_at_589_nm_by_polarisation": {"across c": 2.27, "along c": 2.29}, "birefringence_at_long_wavelengths": 0.02, "birefringence_at_589_nm": 0.023, "abbe_number": 33, "onset_of_direct_absorption_at_1_per_μm_eV": 6.4, "onset_above_band_gap_eV": 1.75, "onset_of_direct_absorption_at_10_per_μm_eV": 6.6, "direct_absorption_at_589_nm_per_μm": 0, "efficiency_of_an_ideal_solar_cell_0.5_μm_thick_by_direct_absorption_percent": 0.0}, "structure": {"cell": {"a": 3.434, "c": 5.661}, "sites": [["Be", "2b", "1/3", "2/3", 0], ["S", "2b", "1/3", "2/3", 0.374]], "relaxed_in": "r²SCAN", "starting_structure": "a calculated one from the Alexandria database"}, "ground_state": {"method": "r²SCAN", "program": "dft", "energy_above_hull_meV_per_atom": 8, "magnetic_order": "none"}, "notes_on_the_results": {"notes": ["Every transition is moved up by 0.58 eV, which makes the least direct gap 6.22 eV, as in HSE06. The band gap in HSE06 is 4.65 eV, and without phonons nothing is absorbed between the two.", "The transition across r²SCAN's least direct gap, at M, is forbidden or nearly so: its Kane energy 2|p|²/m is under 0.01 eV. The first transition at that point whose mean Kane energy is 1 eV or more lies 1.26 eV higher.", "Some polarisation reaches 1 per μm at 6.36 eV, and at 6.49 eV all of them do, a spread of 0.13 eV. By axis, it is first reached at 6.36 eV across c and 6.49 eV along c.", "Up to 13 eV, the mean ε₂, smoothed, has a peak of 22 at 7.7 eV.", "The onsets share the error of HSE06's gap. In our tests on crystals other than halides to which it gave 4 to 6 eV, HSE06 missed 14 measured band gaps by 0.4 eV on average, nearly always too narrow, and 28 edges of absorption by as much, either way.", "The remaining notes are on the crystal's structure and ground state.", "The crystal lies 8 meV per atom above another structure of this formula, a measured one (COD 9008836) in space group F-43m."]}, "run_times": {"this_property": ["HSE06 single point with band energies (4 atoms, 144 k-points, bands at 1 k-point): 7 s on 16 vCPUs (AMD EPYC).", "r²SCAN single point with independent-particle optics, 2 runs (4 atoms, 320 k-points): 4 s (1 k-point for the optics, 10 empty bands) and 12 s (14 empty bands) on 4 vCPUs (AMD EPYC).", "Together these used 2.9 vCPU-minutes."]}}